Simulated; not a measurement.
{"material": "amorphous In₆₄Zn₂₁Ga₉Sn₆ oxide", "family": "amorphous oxide semiconductors", "design": {"base": "In", "second": "Ga", "second_percent": 9, "third": "Sn", "third_percent": 6, "fourth": "Zn", "fourth_percent": 21}, "nominal_atomic_percent": {"Ga": 3.71, "In": 26.39, "O": 58.76, "Sn": 2.47, "Zn": 8.66}, "method": "One cell of this glass, which learned potentials quenched from the melt and DFT then relaxed. One cell's values scatter about the glass's. Springs kept the hot anions from pairing. So fast a quench leaves more disorder than a real glass has, and the composition may really crystallise or unmix. VASP then calculated the cells in r²SCAN+rVV10 at one k-point, without spin. A cell counts as relaxed if no force is over 0.15 eV/Å. A learned potential proposes how the ions follow a strain or a field, and directions in which it slides are pinned. That can leave one cell's modulus a fifth too high. The moduli are Voigt's averages, an upper bound. Neighbours are counted within 1.32 times the cation's usual distance to its three nearest anions, and their means are over the cations. The mean bond length averages each kind of bond's median. The formation energy is from the elements' crystals and molecules, whose runs had their own cutoff and k-meshes, with no correction. The electrons' responses are plain r²SCAN's. ε∞ is from our DFT code, by perturbation theory on a 3×3×3 mesh, with the cells as VASP had relaxed them. The ions' part of κ is VASP's, with Born charges from a finite field at one k-point. The spectrum is VASP's, of independent electrons on a 3×3×3 mesh, with the empty bands raised by HSE06's shift. Tauc's line is fitted where α is 30,000 to 200,000 per cm, and no gap is given where it ends well below the cells' lowest transitions. The index is at 633 nm, from our DFT code's ε∞, with that spectrum's dispersion.", "check_against_measurements": {"summary": "Against measurements on dense films and bulk glasses of oxides and oxynitrides, this method's mean error, and its root-mean-square error in a change, were: density 1% low and 5% (45 cases); Young's modulus 18% low and 21% (29 cases); index 1% high and 3% (34 cases); dielectric constant κ 3% low and 37% (76 cases); Tauc gap 13% low and 23% (31 cases, and 1 with no value). Over amorphous materials of all sorts, they were 1% high and 2% for 50 bond lengths, and 1% high and 13% for 53 coordination numbers. No formation energy or thermal conductivity was compared. Those cases had ε∞ from VASP's finite field at one k-point, so the index and κ with our DFT code's ε∞ haven't been compared with measurements.", "properties": {"density": {"bar": "met", "least_change_taken_as_resolved": "12%"}, "Young's modulus": {"bar": "missed, with an error in a change of 21% (23% among films), against a bar of 11% and 64% for predicting no change", "least_change_taken_as_resolved": "26%"}, "refractive index": {"bar": "missed, with an error in a change of 4.1% among films, against a bar of 3.5% and 19% for predicting no change", "least_change_taken_as_resolved": "7%"}, "dielectric constant κ": {"bar": "missed, with an error in a change of 37% (45% among films), against a bar of 15% and 90% for predicting no change", "least_change_taken_as_resolved": "57%"}, "mean bond length": {"bar": "missed, with an error in a change of 2.7% among films, against a bar of 2% and 22% for predicting no change", "least_change_taken_as_resolved": "4%"}, "mean coordination number": {"bar": "missed, with an error in a change of 13% (15% among films), against a bar of 10% and 69% for predicting no change", "least_change_taken_as_resolved": "17%"}}}, "atoms_in_the_cell": {"Ga": 4, "In": 26, "O": 57, "Sn": 2, "Zn": 8}, "density_g_per_cm3": 6.451, "youngs_modulus_gpa": 95.925, "mean_coordination": 5.175, "mean_bond_length_angstrom": 2.105, "formation_energy_ev_per_atom": -1.754, "static_dielectric_constant": 15.28, "refractive_index": 2.183, "bulk_modulus_gpa": 99.072, "shear_modulus_gpa": 35.83, "electronic_dielectric_constant": 4.419, "hse06_gap_between_levels_at_gamma_ev": 2.099, "failures": [], "structure_from_the_learned_potential": {"cubic_cell_side_angstrom": 10.856, "positions_angstrom": {"Ga": [[8.625, 5.737, 7.488], [2.522, 6.611, 3.332], [0.591, 5.571, 5.605], [6.388, 9.476, 4.651]], "In": [[5.71, 7.23, 2.034], [4.992, 4.296, 3.195], [4.283, 10.016, 6.761], [10.589, 10.282, 2.328], [1.202, 1.674, 7.505], [3.115, 4.537, 0.335], [9.962, 2.363, 10.434], [8.542, 7.097, 10.123], [9.031, 7.411, 2.365], [5.849, 4.59, 8.233], [5.231, 1.592, 1.277], [3.222, 3.834, 5.974], [1.971, 9.859, 9.1], [9.782, 10.126, 9.919], [6.955, 1.61, 8.799], [8.291, 2.158, 2.677], [0.62, 2.302, 4.365], [1.534, 8.749, 5.841], [8.095, 5.017, 4.759], [10.667, 4.687, 1.742], [0.724, 4.743, 8.816], [7.125, 8.364, 7.438], [9.269, 0.282, 5.75], [5.142, 9.862, 10.085], [3.674, 0.879, 4.252], [6.947, 4.447, 0.51]], "O": [[10.403, 3.009, 8.508], [3.683, 5.562, 4.289], [2.295, 1.733, 5.544], [5.432, 2.517, 7.486], [6.323, 5.839, 3.915], [4.638, 2.841, 4.654], [6.938, 8.604, 3.129], [1.236, 8.65, 1.798], [4.892, 5.414, 1.337], [0.426, 2.899, 2.482], [10.498, 1.899, 6.109], [0.508, 8.585, 9.838], [8.494, 8.795, 8.976], [9.723, 0.852, 3.681], [1.258, 7.064, 4.631], [3.145, 0.495, 8.116], [4.349, 5.512, 6.98], [2.312, 6.196, 9.891], [7.871, 9.626, 5.747], [5.806, 9.851, 8.176], [0.378, 0.239, 8.705], [7.028, 6.481, 8.588], [8.499, 0.918, 9.984], [4.465, 0.011, 2.466], [4.477, 3.92, 9.767], [1.834, 5.855, 1.769], [6.331, 3.204, 2.032], [0.912, 3.869, 10.797], [5.508, 8.295, 5.868], [3.748, 7.918, 2.699], [5.287, 1.084, 10.12], [1.791, 0.284, 2.803], [2.362, 3.361, 7.913], [3.071, 9.808, 5.029], [5.519, 0.2, 5.202], [7.48, 4.403, 6.821], [9.838, 4.872, 6.126], [7.768, 2.954, 4.498], [8.937, 3.482, 1.096], [9.152, 9.197, 0.988], [6.091, 8.689, 0.525], [7.073, 0.714, 1.905], [9.711, 5.811, 8.944], [7.285, 3.627, 9.54], [7.92, 1.448, 6.926], [3.204, 9.604, 10.832], [9.918, 8.748, 3.611], [9.53, 5.611, 3.323], [1.469, 4.19, 4.851], [1.307, 6.024, 7.238], [2.815, 8.549, 7.602], [0.096, 0.725, 0.606], [3.386, 2.7, 1.482], [10.596, 9.525, 6.293], [7.557, 6.416, 1.032], [10.223, 6.542, 0.715], [8.273, 6.994, 6.143]], "Sn": [[1.175, 7.292, 0.315], [2.958, 9.649, 2.016]], "Zn": [[3.948, 2.26, 8.787], [9.101, 3.063, 6.997], [2.996, 6.602, 7.972], [1.621, 1.822, 1.403], [9.384, 8.297, 5.353], [7.364, 9.801, 1.504], [6.372, 2.111, 5.724], [5.081, 6.497, 5.368]]}}, "structure_relaxed_by_dft": {"cubic_cell_side_angstrom": 10.831, "positions_angstrom": {"Ga": [[8.595, 5.721, 7.491], [2.52, 6.59, 3.33], [0.58, 5.557, 5.585], [6.383, 9.459, 4.621]], "In": [[5.697, 7.214, 2.013], [4.991, 4.288, 3.176], [4.282, 10.013, 6.741], [10.557, 10.259, 2.321], [1.197, 1.682, 7.495], [3.108, 4.529, 0.335], [9.917, 2.35, 10.394], [8.525, 7.111, 10.12], [8.994, 7.384, 2.381], [5.836, 4.568, 8.214], [5.232, 1.586, 1.282], [3.226, 3.829, 5.966], [1.948, 9.838, 9.083], [9.749, 10.103, 9.892], [6.906, 1.559, 8.763], [8.293, 2.167, 2.668], [0.636, 2.272, 4.348], [1.543, 8.717, 5.843], [8.077, 5.013, 4.758], [10.649, 4.673, 1.737], [0.727, 4.742, 8.795], [7.103, 8.351, 7.414], [9.245, 0.285, 5.743], [5.093, 9.821, 10.044], [3.668, 0.886, 4.234], [6.934, 4.43, 0.471]], "O": [[10.378, 3.011, 8.487], [3.682, 5.538, 4.292], [2.302, 1.722, 5.552], [5.385, 2.512, 7.454], [6.317, 5.831, 3.897], [4.625, 2.835, 4.627], [6.94, 8.575, 3.099], [1.225, 8.637, 1.805], [4.86, 5.409, 1.331], [0.387, 2.873, 2.473], [10.479, 1.898, 6.094], [0.491, 8.557, 9.813], [8.485, 8.775, 8.924], [9.689, 0.838, 3.675], [1.25, 7.054, 4.616], [3.134, 0.492, 8.115], [4.348, 5.506, 6.972], [2.321, 6.192, 9.871], [7.86, 9.599, 5.732], [5.821, 9.881, 8.154], [0.36, 0.252, 8.691], [6.998, 6.47, 8.589], [8.45, 0.9, 9.972], [4.465, 0.002, 2.457], [4.494, 3.911, 9.766], [1.828, 5.83, 1.767], [6.331, 3.207, 2.011], [0.942, 3.835, 10.775], [5.494, 8.289, 5.858], [3.744, 7.898, 2.691], [5.261, 1.067, 10.108], [1.783, 0.31, 2.809], [2.354, 3.377, 7.906], [3.064, 9.781, 5.002], [5.511, 0.213, 5.184], [7.438, 4.396, 6.793], [9.813, 4.847, 6.137], [7.749, 2.953, 4.484], [8.917, 3.487, 1.073], [9.123, 9.143, 0.963], [6.079, 8.652, 0.489], [7.061, 0.71, 1.934], [9.69, 5.806, 8.947], [7.286, 3.582, 9.49], [7.897, 1.437, 6.918], [3.172, 9.57, 10.821], [9.909, 8.725, 3.6], [9.529, 5.593, 3.338], [1.467, 4.168, 4.837], [1.303, 6.035, 7.22], [2.835, 8.541, 7.599], [0.088, 0.713, 0.598], [3.383, 2.693, 1.487], [10.59, 9.522, 6.28], [7.535, 6.385, 1.035], [10.2, 6.521, 0.725], [8.257, 6.977, 6.13]], "Sn": [[1.171, 7.28, 0.322], [2.945, 9.632, 2.034]], "Zn": [[3.93, 2.254, 8.789], [9.073, 3.05, 6.982], [3.007, 6.594, 7.96], [1.609, 1.836, 1.368], [9.384, 8.273, 5.35], [7.347, 9.786, 1.467], [6.353, 2.119, 5.702], [5.078, 6.488, 5.356]]}}, "run_times": ["r²SCAN response to a field in our DFT code, 4 runs (97 to 102 atoms): 29 to 30 s each on one H100."]}